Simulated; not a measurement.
{"formula": "SrBi2Ta2O9", "space_group": "I4/mmm", "property": "phonon spectrum", "method": {"name": "harmonic phonons by finite displacements in r²SCAN", "program": "Our DFT code for the forces and phonopy 4.13 for the interpolation, with our own scripts for the force constants and sums", "known_error": "In our tests of r²SCAN, 11 of 136 crystals with a measured structure had an imaginary mode, and in 7 crystals whose lowest mode was at 20i to 73i cm⁻¹, VASP's lay within 9 cm⁻¹ of it."}, "notes": ["The force constants are from frozen waves at 10 distinct wavevectors, on a superlattice that is at least 11 Å across.", "The LO–TO splitting is from Born charges and ε∞ found by perturbation theory in our DFT code with r²SCAN.", "The optical frequencies at Γ are without the shift of the longitudinal modes.", "The zone's boundary is listed only where a wave doubles the cell.", "The dispersion's lines are in the reciprocal axes of the conventional cell, and run from Γ up to the wave that doubles the primitive cell. At ζ = 0 the longitudinal modes have their shift for that direction.", "A negative frequency is an imaginary one.", "Wavevectors q are in the reciprocal axes of the conventional cell.", "The vibrations are calculated without spin–orbit coupling, which can shift them with such heavy atoms.", "The remaining notes are on the crystal's structure and ground state.", "A real form can lie above another if it is made at high pressure or temperature. DFT can also misrank two forms, as r²SCAN puts rutile above anatase, and hcp Co above bcc.", "With spin–orbit coupling a gap in r²SCAN is usually too narrow, so it needn't be nearer the real one than the gap without."], "caution": "Some of these results are doubtful; see the notes after them.", "values": {"has_imaginary_modes": true, "most_imaginary_frequency_cm-1": -109, "most_imaginary_at": "q = (1/2, 1/2, 0)", "highest_frequency_cm-1": 965, "optical_frequencies_at_gamma_cm-1": [-61, -61, 23, 23, 62, 78, 78, 111, 111, 127, 133, 133, 162, 164, 176, 176, 183, 183, 201, 201, 256, 276, 279, 288, 288, 327, 327, 421, 427, 459, 459, 477, 599, 623, 623, 634, 634, 754, 779], "highest_longitudinal_frequency_at_gamma_cm-1": 785, "frequencies_at_zone_boundary_cm-1": {"q = (1/2, 1/2, 0)": [-109, -97, -97, -81, -79, 38, 80, 104, 105, 116, 127, 132, 133, 138, 153, 176, 181, 207, 212, 272, 272, 286, 287, 304, 306, 342, 346, 352, 355, 434, 439, 439, 448, 454, 505, 512, 663, 664, 675, 683, 963, 965], "q = (1/2, 0, 1/2)": [-63, 44, 44, 53, 68, 73, 83, 97, 105, 108, 112, 127, 137, 147, 172, 183, 192, 207, 227, 229, 258, 302, 313, 316, 341, 345, 348, 350, 408, 408, 408, 410, 466, 468, 478, 507, 605, 618, 660, 664, 908, 913], "q = (0, 0, 1)": [-45, -45, -42, -42, 49, 49, 51, 57, 71, 71, 123, 123, 135, 138, 138, 159, 161, 161, 164, 186, 186, 191, 191, 256, 279, 299, 299, 322, 322, 421, 422, 427, 459, 459, 539, 623, 623, 634, 634, 684, 780, 781]}, "dispersion_cm-1": {"(ζ, 0, 0)": {"ζ = 0": [-61, 0, 0, 0, 9, 23, 23, 62, 78, 78, 111, 125, 127, 133, 162, 164, 165, 176, 183, 183, 201, 201, 256, 276, 279, 287, 288, 299, 327, 421, 427, 435, 459, 459, 477, 599, 623, 623, 634, 754, 779, 785], "ζ = 1/2": [-63, 44, 44, 49, 71, 73, 83, 97, 105, 108, 112, 126, 138, 147, 172, 183, 192, 207, 227, 229, 258, 302, 313, 316, 341, 345, 348, 350, 408, 408, 408, 410, 466, 468, 478, 507, 605, 618, 660, 664, 908, 913], "ζ = 1": [-45, -45, -42, -42, 49, 49, 51, 57, 71, 71, 123, 123, 135, 138, 138, 159, 161, 161, 164, 186, 186, 191, 191, 256, 279, 299, 299, 322, 322, 421, 422, 427, 459, 459, 539, 623, 623, 634, 634, 684, 780, 781]}, "(ζ, ζ, 0)": {"ζ = 0": [-61, 0, 0, 0, 9, 23, 23, 62, 78, 78, 111, 125, 127, 133, 162, 164, 165, 176, 183, 183, 201, 201, 256, 276, 279, 287, 288, 299, 327, 421, 427, 435, 459, 459, 477, 599, 623, 623, 634, 754, 779, 785], "ζ = 1/4": [-62, 43, 47, 55, 63, 79, 91, 99, 121, 126, 132, 135, 143, 151, 152, 162, 171, 183, 224, 225, 238, 243, 280, 280, 292, 316, 374, 380, 389, 396, 399, 409, 450, 471, 509, 512, 657, 663, 666, 677, 899, 913], "ζ = 1/2": [-109, -97, -97, -81, -79, 38, 80, 104, 105, 116, 127, 132, 133, 138, 153, 176, 181, 207, 212, 272, 272, 286, 287, 304, 306, 342, 346, 352, 355, 434, 439, 439, 448, 454, 505, 512, 663, 664, 675, 683, 963, 965]}, "(0, 0, ζ)": {"ζ = 0": [-61, -61, 0, 0, 0, 23, 23, 78, 78, 85, 111, 111, 127, 133, 133, 162, 164, 176, 176, 183, 183, 201, 201, 256, 279, 288, 288, 327, 327, 421, 422, 427, 459, 459, 539, 623, 623, 634, 634, 684, 779, 781], "ζ = 1/2": [-56, -56, -29, -29, 28, 39, 39, 75, 75, 75, 117, 117, 131, 134, 134, 160, 164, 170, 170, 184, 184, 196, 196, 256, 279, 293, 293, 324, 324, 421, 422, 427, 459, 459, 539, 623, 623, 634, 634, 684, 780, 781], "ζ = 1": [-45, -45, -42, -42, 49, 49, 51, 57, 71, 71, 123, 123, 135, 138, 138, 159, 161, 161, 164, 186, 186, 191, 191, 256, 279, 299, 299, 322, 322, 421, 422, 427, 459, 459, 539, 623, 623, 634, 634, 684, 780, 781]}}, "density_of_states": {"bin_width_cm-1": 50, "percent_of_modes": [5, 9, 15, 10, 6, 8, 7, 6, 7, 5, 3, 0, 3, 6, 0, 0, 0, 1, 2, 1], "percent_imaginary": 4.3}, "mean_frequency_cm-1": null, "zero_point_energy_meV_per_atom": null, "vibrational_entropy_J_per_K_mol_atoms": null, "isochoric_heat_capacity_J_per_K_mol_atoms": null}, "structure": {"cell": {"a": 3.905, "c": 24.673}, "sites": [["Sr", "2a", 0, 0, 0], ["Bi", "4e", 0, 0, 0.2005], ["Ta", "4e", 0, 0, 0.4138], ["O", "2b", 0, 0, 0.5], ["O", "4d", 0, 0.5, 0.25], ["O", "4e", 0, 0, 0.3377], ["O", "8g", 0, 0.5, 0.0774]], "relaxed_in": "r²SCAN", "starting_structure": "a calculated one from the Materials Project"}, "ground_state": {"method": "r²SCAN", "program": "our DFT code", "energy_above_hull_meV_per_atom": 21, "magnetic_order": "none"}, "notes_on_the_results": {"notes": ["There are imaginary modes at 10 of the 10 wavevectors that were calculated. The lowest calculated mode is 109i cm⁻¹ at q = (1/2, 1/2, 0). It has 69% of its kinetic energy on O and 29% on Bi. O moves furthest. So the crystal would distort at 0 K, unless zero-point motion prevents it. Heat can make such a structure stable, which harmonic phonons can't show.", "The sums over the modes don't count as values, since they need every mode to be real. With every imaginary mode, which is 4.3% of all, taken as a real one of the same size, the sums over the zone give a mean frequency of 305 cm⁻¹, a zero-point energy of 56.7 meV per atom, and at 298 K an entropy of 26.2 and a heat capacity of 20.1 J/(K·mol of atoms). The lowest gap in the spectrum runs from 756 to 763 cm⁻¹.", "The remaining notes are on the crystal's structure and ground state.", "The crystal lies 21 meV per atom above another structure of this formula, a measured one (COD 1525918) in space group Cmc2_1.", "Without spin–orbit coupling, a wide gap in r²SCAN of an oxide of Bi is typically within about 10% of the measured edge of absorption."]}, "run_times": {"this_property": ["Our DFT code, r²SCAN single point (14 atoms, 256 k-points): 18 s on 4 vCPUs (AMD EPYC).", "Our DFT code, r²SCAN single point, 86 runs: from 16 s (14 atoms, 256 k-points) to 2.9 min (56 atoms, 64 k-points) on 16 vCPUs (AMD EPYC), summing to 1.9 h.", "Our DFT code, r²SCAN DFPT permittivity and Born charges with their ground state (14 atoms, 49 k-points, further k-points of its own for the field's response): 11 s on 16 vCPUs (AMD EPYC).", "phonopy, phonon spectrum and thermal properties from given force constants (14 atoms): 5 s on 4 vCPUs (Intel Xeon).", "phonopy, phonon density of states from given force constants (14 atoms): 3 s on 4 vCPUs (Intel Xeon).", "phonopy, phonon dispersion from given force constants (14 atoms): 2 s on 4 vCPUs (Intel Xeon).", "Together these used 31 vCPU-hours."]}}